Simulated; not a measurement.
{"molecule": "Si(SiCl3)Cl", "what": "The cross section and rate for the ionisation of chloro(trichlorosilyl)silicon by electrons, with its polarisability, in the gas", "formula": "Cl4Si2", "ligands": {"SiCl3": "trichlorosilyl"}, "about": "Each species is calculated as one molecule in vacuum, in its lowest form found. Molecules are chosen to fill series, and some have never been made.", "series": ["The ions of SiClX, in the gas", "The ions of Si(SiCl3)Clₙ, in the gas"], "method": {"structure": "The lowest form found of the neutral, a singlet, from starts that the learned potential OrbMol-v2 proposed. It was relaxed in ωB97X-D3(BJ), in PySCF.", "cross_section": "The binary-encounter-Bethe (BEB) model of Kim and Rudd (Phys. Rev. A 50, 3954), a formula with no fitted constant, on the binding and kinetic energies of Hartree–Fock orbitals from PySCF 2.15.1. Those are in def2-TZVP. The level with the largest share (94%) of the orbital that ωB97X-D3(BJ)'s ion lacks is moved to ωB97M-V's vertical ionisation energy, as is any that lies above that, and the others keep Hartree–Fock's energies, which are often too deep. The rates depend strongly on those levels, so they're rougher than the peak. It's the total over all the ions that a collision gives, but leaves out excitation followed by autoionisation. Orbitals of like energies are listed together. Atoms beyond Ne have that basis uncontracted, and SBKJC core potentials, after Huo and Kim (Chem. Phys. Lett. 319, 576). Ionisation from those cores is left out.", "on_G₀W₀'s_levels": "The same sum, on ωB97X-D3(BJ)'s orbitals in that basis, with their binding energies from PySCF's G₀W₀ (density-fitted, by analytic continuation), and with no level moved. Each estimates a band of the photoelectron spectrum, without spin–orbit coupling, though beyond about 20 eV a real band often breaks up into satellites. Levels that DFT puts deeper than 40 eV only keep DFT's energies, and are marked so. A level's make-up is Löwdin's, in the free atoms' orbitals.", "dipole_and_polarisability": "ωB97M-V without its VV10 term, in PySCF, with all electrons in x2c-TZVPPall and diffuse functions. The polarisability is the electronic part alone, from the dipole in small static fields."}, "checks_against_measurements": ["On 13 measured peak cross sections of main-group molecules (etchants, CO2 and halides of Si, Ga, Ge and Sn), BEB on Hartree–Fock's levels is off by a mean of 1.54 Å² (20.6%), and it misses the limits that were set beforehand (20% in values, 50% in their differences, and 85% of those with the right sign). Its mean signed error is -9.8%, and its largest is 3.71 Å². Its differences between related molecules are 38% off, and 10 of the 11 that are clearly not zero have the right sign. On those 13, BEB on G₀W₀'s levels is off by 22.7%, and misses the limits too. On 7 more (alcohols, oxides of nitrogen and C2H2), which are too few to judge, the two are off by 12.5% and 20.6%, or 16.1% and 19.5% with a rough value for SiMe4.", "The rates, and the cross sections away from the peak, aren't checked.", "On 240 measured photoelectron bands up to 20 eV, of 50 small closed-shell molecules with no metal (matched in order), G₀W₀ is off by a mean of 0.24 eV (1.6%) and at most 1.0 eV, which passes the limit of 3% that was set beforehand. On 58 measured first bands of closed shells, many with heavy atoms, G₀W₀ is off by a mean of 0.15 eV (1.3%) and at most 0.5 eV, which passes the limit of 3% that was set beforehand. Radicals' aren't checked.", "On 16 measured polarisabilities (of hydrides, halides, three metallocenes and OsO4), ωB97M-V is off by a mean of 0.31 Å³ (3.6%), which passes the limit of 6% that was set beforehand, as do its trends. It had no case like this one, so this counts as unchecked."], "vertical_ionisation_energy_eV": {"ωB97M-V": 8.94, "PBE0-D3(BJ)": 8.82, "r²SCAN-D4": 8.68, "B2GP-PLYP-D3(BJ)": 8.89, "CCSD(T)": 9.04}, "Hartree–Fock_orbitals_[binding_eV,kinetic_eV,electrons]": [[9.3, 16.6, 2, "moved to the ionisation energy"], [12.6, 21.5, 2], [12.6, 24.6, 2], [13.0, 24.0, 4], [13.6, 22.5, 6], [13.9, 21.4, 2], [15.1, 18.9, 2], [15.7, 21.3, 4], [17.8, 17.1, 2], [20.0, 13.5, 2], [30.2, 14.6, 6], [31.3, 12.3, 2]], "BEB_cross_section_Å²": {"10 eV": 0.263, "12 eV": 0.754, "15 eV": 2.51, "20 eV": 6.93, "30 eV": 12.8, "50 eV": 17.2, "70 eV": 17.8, "100 eV": 17.0, "200 eV": 12.9, "500 eV": 7.32, "1000 eV": 4.37}, "its_peak": {"eV": 67, "Å²": 17.8}, "BEB_rate_coefficient_for_Maxwellian_electrons_m³_per_s": {"kT = 2 eV": {"value": 4.8e-16, "with_the_methods'_highest_and_lowest_ionisation_energies": [4.6e-16, 5.4e-16]}, "kT = 3 eV": {"value": 3.8e-15, "with_the_methods'_highest_and_lowest_ionisation_energies": [3.7e-15, 4e-15]}, "kT = 5 eV": {"value": 2.5e-14, "with_the_methods'_highest_and_lowest_ionisation_energies": [2.4e-14, 2.6e-14]}, "kT = 10 eV": {"value": 1.3e-13, "with_the_methods'_highest_and_lowest_ionisation_energies": [1.3e-13, 1.3e-13]}}, "on_G₀W₀'s_levels": {"G₀W₀_levels_[binding_eV,kinetic_eV,electrons,make-up]": [[9.2, 17.8, 2, "47% Si 3p, 30% Cl 3p"], [11.9, 24.2, 4, "92% Cl 3p"], [12.2, 23.3, 4, "88% Cl 3p"], [12.8, 22.6, 6, "94% Cl 3p"], [13.1, 21.1, 2, "92% Cl 3p"], [14.1, 18.7, 2, "69% Cl 3p, 27% Si 3p"], [14.7, 21.2, 4, "78% Cl 3p"], [16.5, 17.0, 2, "54% Cl 3p, 27% Si 3s"], [18.1, 13.3, 2, "40% Si 3s, 33% Cl 3p"], [25.5, 14.7, 6, "84% Cl 3s"], [26.4, 12.1, 2, "74% Cl 3s"]], "BEB_cross_section_Å²": {"10 eV": 0.191, "12 eV": 0.669, "15 eV": 3.25, "20 eV": 8.34, "30 eV": 14.8, "50 eV": 19.5, "70 eV": 19.9, "100 eV": 18.8, "200 eV": 14.2, "500 eV": 7.97, "1000 eV": 4.74}, "its_peak": {"eV": 64, "Å²": 20.0}, "BEB_rate_coefficient_for_Maxwellian_electrons_m³_per_s": {"kT = 2 eV": 5.3e-16, "kT = 3 eV": 4.4e-15, "kT = 5 eV": 2.9e-14, "kT = 10 eV": 1.5e-13}, "agreement": "Its first level, at 9.15 eV, is 2% above ωB97M-V's vertical ionisation energy. Its peak is 12% above that on Hartree–Fock's levels, and its rate at kT = 3 eV is 17% above theirs."}, "in_ωB97M-V": {"dipole_moment_D": 1.62, "mean_polarisability_Å³": 16.7}, "atoms_in_ωB97X-D3(BJ)_Å": "Si 0.000 0.000 0.000; Cl -0.776 2.132 -2.880; Si -0.872 0.204 -2.206; Cl -0.023 -0.995 -3.616; Cl -2.847 -0.298 -2.008; Cl 0.120 -2.062 -0.102", "run_times": ["ωB97X-D3(BJ) relaxations of a neutral species, with its vibrations, and its single points in four functionals and with spin–orbit coupling, and its ions at that structure, its Hartree–Fock orbitals and its dipole in small fields, in PySCF (6 atoms): 541 s on 8 vCPUs (AMD EPYC).", "a repeat of a neutral's Hartree–Fock orbitals, in PySCF (6 atoms): 24 s on 16 vCPUs (AMD EPYC).", "ωB97X-D3(BJ) single points of a neutral and its cation, with the neutral's Hartree–Fock orbitals and G0W0 levels, in PySCF (6 atoms): 77 s on 4 vCPUs (Intel Xeon)."]}